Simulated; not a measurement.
{"material": "amorphous SiO₂/largely crystalline HfO₂ with an oxide layer of 75% Pm and 25% W", "family": "dipole layers between amorphous silica and largely crystalline hafnia", "design": {"dopant": "W", "codopant": "Pm", "share": 75}, "added_cations_1e14_per_cm2": {"Pm": 5.44, "W": 1.81}, "method": "Learned potentials made this structure. NEP89 quenched the two films, and PET-MAD relaxed them, and then, with every mass set to 25 u, melted the middle of the stack at 5000 K, held it at 3200 K for 4.5 ps, cooled it to 1400 K in 9 ps and then to 100 K, and relaxed it. r²SCAN in our DFT code at 500 eV (PAW, Γ point, dipole correction) then relaxed it for up to 12 steps, towards 0.12 eV/Å. Atoms tagged 0 stayed where the potentials put them, and those tagged 2 moved as one body. The undoped stacks' and crystalline oxides' values were calculated beforehand in our DFT code, with the same PAW files. A threshold shift is the vacuum step of a blank, which is the same stack with a layer of HfO₂, less this stack's. The learned potential is poor for open 4f shells, so it melted La in place of Pm, and only the DFT relaxation tells the two apart. There Pm is trivalent, with its 4f electrons held in the core, so their levels are left out of the gap.", "check_against_measurements": "This method missed its check: for six elements, differences between mean shifts were 0.32 V off, where 0.25 was allowed and predicting no change gives 0.44. That supports a large change's direction, and not its size. The other quantities are unchecked. No measured shift was compared for Pm. No measured shift was compared for W.", "limits": "There is no silicon channel, gate metal or fixed charge, and the layer was put at the interface by hand. The potentials have no explicit long-range electrostatics. PET-MAD's energies favour large dipoles more than r²SCAN's do, so it probably exaggerates differences between layers. The slab's free faces can set its gap. The melt's height is fixed by an assumed volume for each oxide, which the added thickness mostly repeats.", "note": "This is one small glass. Its step scatters from glass to glass by 0.6 to 1.2 V, depending on the layer, so only the mean of many is a prediction. A state's shares are as our DFT code divides it among the atoms, and another division would give other shares.", "caution": "Some of these results are doubtful; see the notes after them.", "zero_of_the_shifts": "The blank only adds HfO₂ to HfO₂, which should shift nothing, yet its vacuum step lies 0.26 ± 0.05 V from that of the stack with no layer, for an unknown cause. So the zero of these shifts is unsure by about that much, and those from the blank were mostly more negative than the measured ones.", "threshold_shift_of_all_cells_V": {"mean": -0.418, "standard_error": 0.075, "cells": 128, "mean_from_the_stack_with_no_layer": -0.153}, "r2SCAN": {"vacuum_step_hafnia_less_silica_eV": -1.497, "slab_gap_eV": 3.584, "highest_filled_state_shares": {"Si": 0.0, "O": 0.96, "Hf": 0.04, "W": 0.0, "Pm": 0.0}, "lowest_empty_state_shares": {"Si": 0.0, "O": 0.38, "Hf": 0.08, "W": 0.51, "Pm": 0.03}, "threshold_shift_V": 0.078, "largest_force_left_eV_per_angstrom": 0.204, "dopants": {"Pm": {"effective_coordination_number": 5.42, "oxygen_bond_angstrom": 2.374, "share_of_its_oxygens_on_Si": 0.38, "share_of_its_oxygens_on_Hf": 0.5}, "W": {"effective_coordination_number": 4.44, "oxygen_bond_angstrom": 1.829, "share_of_its_oxygens_on_Si": 0.0, "share_of_its_oxygens_on_Hf": 0.44}}, "Si_O_Si_bridges": 44, "oxygens_on_one_Si": 9, "O_O_bonds": 0}, "structure_from_the_learned_potentials": {"cell_angstrom": [10.5, 10.5, 30.0], "elements": "Si O O Si Si Si Si O O Si Si O Si O O O O O O Si O O Si O O O O Si O Si O Si O O O O O O Si O O O Si O Si O Si Si O Si O Si Si O O Si O O O O O O O Si O Si O O O O O O O O O Hf Hf Hf O O O Hf O Hf O Hf O Hf Hf Hf O O O Hf O O Hf Hf O O Hf Hf O O O Hf O O Hf O O Hf O O O O O Hf Hf O O Hf O O Hf O O Hf Hf O O O O O O O O O O O Hf O O O O O O O O W O O Pm Pm O O O Pm Pm O O O W Pm O O Pm", "tags": "00011000001101010111011001100101111101110100111110001101111001001010101012121222221222212211211211212121112211121121212211221222211121121121112211111111111111111111111", "positions_angstrom": [[0.76, 0.581, 6.044], [4.452, 4.374, 8.21], [8.65, 3.185, 6.933], [2.796, 9.066, 17.597], [9.297, 3.977, 10.671], [4.683, 7.5, 6.743], [5.706, 1.906, 6.136], [0.191, 9.733, 6.75], [2.17, 0.05, 5.391], [8.631, 1.666, 6.344], [6.634, 7.326, 10.815], [3.241, 3.547, 10.856], [9.533, 9.768, 7.893], [2.297, 0.647, 11.188], [4.379, 6.017, 6.13], [10.228, 2.736, 11.148], [1.183, 1.844, 6.969], [1.073, 9.024, 11.766], [6.461, 7.51, 17.274], [7.234, 2.419, 12.128], [5.341, 3.475, 5.872], [5.703, 10.068, 9.354], [4.714, 2.651, 13.808], [3.704, 10.429, 7.646], [3.813, 7.754, 8.099], [6.873, 8.881, 11.262], [9.689, 5.302, 11.539], [9.352, 4.511, 7.537], [2.787, 3.875, 6.233], [9.989, 1.67, 12.382], [4.206, 8.718, 5.753], [3.321, 1.923, 11.16], [10.243, 9.835, 9.367], [3.744, 3.812, 14.348], [3.845, 5.758, 18.79], [6.67, 1.035, 11.461], [7.197, 1.58, 5.594], [5.064, 7.029, 10.58], [3.23, 4.306, 9.384], [7.464, 6.567, 12.001], [8.646, 0.603, 7.586], [4.596, 9.943, 11.803], [1.56, 3.396, 7.18], [2.054, 3.38, 8.726], [3.71, 7.31, 9.683], [3.905, 1.847, 12.659], [9.116, 6.747, 12.008], [2.698, 9.581, 11.678], [3.004, 8.544, 10.417], [7.62, 7.162, 7.892], [9.89, 1.242, 5.351], [4.726, 0.668, 8.676], [5.952, 10.17, 10.95], [4.08, 8.626, 18.441], [8.622, 8.436, 7.889], [10.238, 9.402, 10.932], [7.287, 6.84, 9.425], [4.248, 1.564, 9.889], [2.867, 9.272, 13.312], [9.582, 4.357, 9.133], [0.354, 4.46, 6.901], [9.424, 7.986, 11.003], [4.675, 0.869, 5.416], [4.265, 4.461, 6.585], [7.755, 3.48, 10.995], [3.661, 10.243, 6.021], [2.917, 5.873, 9.712], [8.454, 5.859, 7.308], [7.445, 5.061, 16.701], [5.608, 1.663, 7.753], [6.119, 3.08, 13.094], [6.298, 7.531, 7.005], [10.028, 5.228, 21.063], [6.495, 1.584, 24.647], [10.337, 9.06, 20.944], [5.057, 1.582, 23.121], [2.414, 4.346, 18.243], [10.312, 5.078, 23.117], [6.169, 10.331, 22.834], [8.94, 5.077, 24.585], [3.643, 6.838, 22.642], [10.307, 1.582, 23.118], [9.242, 3.747, 18.408], [5.055, 8.584, 23.127], [3.641, 10.336, 22.639], [7.642, 10.331, 24.219], [8.902, 3.322, 22.634], [4.129, 6.813, 20.527], [7.645, 6.83, 24.22], [7.646, 3.327, 24.217], [9.494, 4.479, 15.325], [2.084, 2.74, 16.96], [3.684, 8.588, 24.599], [0.959, 0.903, 17.412], [6.15, 3.69, 18.473], [8.895, 6.832, 22.635], [1.725, 9.481, 20.641], [8.874, 0.132, 20.358], [1.243, 8.583, 24.646], [7.765, 8.948, 20.086], [2.392, 6.832, 24.224], [9.444, 3.424, 20.435], [6.178, 3.331, 22.826], [10.253, 1.61, 21.039], [2.339, 6.01, 14.27], [2.935, 2.474, 20.682], [0.929, 3.33, 22.826], [6.501, 5.078, 24.647], [0.35, 7.338, 17.738], [5.064, 8.526, 20.914], [4.913, 1.806, 21.035], [2.394, 3.33, 24.22], [9.716, 7.781, 16.232], [0.369, 10.301, 15.954], [0.922, 6.832, 22.833], [2.343, 7.663, 20.473], [0.92, 10.333, 22.833], [8.341, 6.573, 20.555], [2.39, 10.333, 24.223], [8.936, 8.582, 24.59], [1.466, 3.675, 19.85], [6.103, 8.732, 18.909], [3.685, 1.583, 24.595], [3.65, 3.329, 22.638], [6.15, 3.315, 20.408], [6.17, 6.833, 22.836], [1.249, 5.08, 24.646], [10.306, 8.583, 23.119], [5.061, 5.08, 23.122], [9.407, 6.896, 18.999], [3.836, 2.98, 19.036], [7.205, 9.218, 14.873], [8.892, 10.333, 22.632], [1.08, 5.543, 17.38], [2.259, 0.794, 19.977], [6.496, 8.581, 24.649], [6.426, 10.442, 17.859], [10.063, 2.23, 16.454], [1.243, 1.586, 24.648], [7.775, 1.952, 20.324], [5.832, 5.65, 17.909], [2.977, 0.09, 17.036], [3.689, 5.081, 24.591], [8.935, 1.577, 24.592], [4.904, 4.914, 21.079], [4.998, 1.519, 14.963], [9.601, 7.114, 13.498], [7.443, 2.31, 16.36], [8.521, 2.049, 13.056], [4.088, 5.928, 14.841], [9.693, 0.178, 11.792], [4.384, 5.127, 16.472], [7.752, 6.95, 15.122], [8.435, 0.044, 16.316], [1.394, 9.234, 18.556], [9.73, 0.414, 18.532], [6.337, 6.659, 19.644], [1.021, 8.341, 14.417], [5.007, 9.718, 14.19], [7.697, 4.643, 20.588], [4.351, 7.669, 15.206], [5.545, 5.794, 13.87], [8.687, 3.587, 16.686], [1.202, 3.602, 14.845], [0.616, 1.918, 13.487], [2.101, 8.005, 16.586], [5.01, 1.751, 17.33]]}, "structure_after_r2SCAN": {"cell_angstrom": [10.5, 10.5, 30.0], "elements": "Si O O Si Si Si Si O O Si Si O Si O O O O O O Si O O Si O O O O Si O Si O Si O O O O O O Si O O O Si O Si O Si Si O Si O Si Si O O Si O O O O O O O Si O Si O O O O O O O O O Hf Hf Hf O O O Hf O Hf O Hf O Hf Hf Hf O O O Hf O O Hf Hf O O Hf Hf O O O Hf O O Hf O O Hf O O O O O Hf Hf O O Hf O O Hf O O Hf Hf O O O O O O O O O O O Hf O O O O O O O O W O O Pm Pm O O O Pm Pm O O O W Pm O O Pm", "tags": "00011000001101010111011001100101111101110100111110001101111001001010101012121222221222212211211211212121112211121121212211221222211121121121112211111111111111111111111", "positions_angstrom": [[0.76, 0.581, 6.044], [4.452, 4.374, 8.21], [8.65, 3.185, 6.933], [2.8, 9.206, 17.251], [9.222, 3.961, 10.644], [4.683, 7.5, 6.743], [5.706, 1.906, 6.136], [0.191, 9.733, 6.75], [2.17, 0.05, 5.391], [8.631, 1.666, 6.344], [6.616, 7.331, 10.795], [3.211, 3.537, 10.855], [9.533, 9.768, 7.893], [2.263, 0.632, 11.116], [4.379, 6.017, 6.13], [10.116, 2.671, 11.038], [1.183, 1.844, 6.969], [1.02, 9.016, 11.746], [6.475, 7.595, 16.991], [7.167, 2.445, 12.116], [5.341, 3.475, 5.872], [5.705, 10.076, 9.347], [4.611, 2.68, 13.734], [3.704, 10.429, 7.646], [3.813, 7.754, 8.099], [6.897, 8.886, 11.216], [9.635, 5.265, 11.546], [9.352, 4.511, 7.537], [2.787, 3.875, 6.233], [9.927, 1.658, 12.315], [4.206, 8.718, 5.753], [3.282, 1.909, 11.119], [10.228, 9.852, 9.366], [3.548, 3.808, 14.166], [3.809, 5.771, 18.376], [6.616, 1.047, 11.468], [7.197, 1.58, 5.594], [5.057, 7.078, 10.516], [3.226, 4.308, 9.386], [7.42, 6.581, 12.012], [8.646, 0.603, 7.586], [4.588, 9.898, 11.768], [1.56, 3.396, 7.18], [2.054, 3.38, 8.726], [3.683, 7.314, 9.672], [3.899, 1.776, 12.6], [9.074, 6.73, 11.968], [2.65, 9.582, 11.643], [2.947, 8.532, 10.4], [7.62, 7.162, 7.892], [9.89, 1.242, 5.351], [4.726, 0.668, 8.676], [5.953, 10.161, 10.943], [4.1, 8.773, 18.078], [8.622, 8.436, 7.889], [10.181, 9.379, 10.914], [7.297, 6.819, 9.423], [4.223, 1.576, 9.86], [2.806, 9.341, 13.271], [9.582, 4.357, 9.133], [0.354, 4.46, 6.901], [9.408, 7.94, 10.931], [4.675, 0.869, 5.416], [4.265, 4.461, 6.585], [7.672, 3.503, 10.971], [3.661, 10.243, 6.021], [2.903, 5.871, 9.71], [8.454, 5.859, 7.308], [7.424, 5.153, 16.33], [5.608, 1.663, 7.753], [6.05, 3.113, 13.081], [6.298, 7.531, 7.005], [10.066, 5.296, 20.715], [6.477, 1.637, 24.279], [10.355, 9.125, 20.572], [5.039, 1.636, 22.753], [2.297, 4.387, 17.881], [10.295, 5.131, 22.749], [6.152, 10.385, 22.466], [8.922, 5.13, 24.217], [3.626, 6.891, 22.274], [10.289, 1.635, 22.75], [9.248, 3.842, 18.043], [5.037, 8.637, 22.759], [3.624, 10.389, 22.271], [7.625, 10.384, 23.851], [8.884, 3.376, 22.266], [4.12, 6.824, 20.137], [7.627, 6.883, 23.851], [7.628, 3.38, 23.849], [9.501, 4.504, 15.018], [1.83, 2.887, 16.56], [3.666, 8.641, 24.231], [0.884, 0.972, 16.962], [6.079, 3.751, 18.189], [8.878, 6.886, 22.267], [1.76, 9.51, 20.31], [8.877, 0.178, 19.978], [1.225, 8.636, 24.278], [7.766, 8.94, 19.829], [2.375, 6.886, 23.856], [9.526, 3.51, 20.058], [6.16, 3.384, 22.458], [10.246, 1.646, 20.669], [2.158, 6.12, 14.051], [2.956, 2.554, 20.292], [0.911, 3.383, 22.458], [6.483, 5.132, 24.279], [0.363, 7.477, 17.484], [5.009, 8.572, 20.564], [4.927, 1.91, 20.635], [2.376, 3.383, 23.852], [9.676, 7.937, 16.027], [0.297, 10.338, 15.556], [0.904, 6.885, 22.465], [2.318, 7.669, 20.04], [0.902, 10.386, 22.465], [8.306, 6.686, 20.202], [2.372, 10.387, 23.855], [8.918, 8.635, 24.222], [1.382, 3.71, 19.501], [6.102, 8.79, 18.616], [3.668, 1.636, 24.227], [3.633, 3.382, 22.27], [6.268, 3.387, 20.112], [6.152, 6.886, 22.468], [1.231, 5.133, 24.278], [10.289, 8.636, 22.751], [5.044, 5.133, 22.754], [9.402, 6.968, 18.678], [3.674, 2.959, 18.534], [7.125, 9.408, 14.684], [8.874, 10.386, 22.264], [1.053, 5.697, 17.073], [2.311, 0.834, 19.765], [6.478, 8.635, 24.281], [6.522, 10.529, 17.66], [9.874, 2.194, 16.096], [1.225, 1.639, 24.28], [7.807, 2.006, 19.951], [5.786, 5.691, 17.52], [2.963, 0.233, 16.697], [3.671, 5.134, 24.223], [8.918, 1.63, 24.224], [4.876, 4.942, 20.714], [4.901, 1.586, 14.913], [9.564, 7.166, 13.43], [7.328, 2.382, 16.11], [8.474, 2.06, 13.018], [3.973, 5.995, 14.342], [9.617, 0.134, 11.799], [4.598, 5.245, 15.942], [7.752, 7.243, 15.013], [8.379, 0.242, 16.048], [1.411, 9.361, 18.22], [9.698, 0.421, 18.15], [6.271, 6.713, 19.308], [0.927, 8.391, 14.22], [4.9, 9.857, 14.079], [7.742, 4.738, 20.226], [4.589, 7.656, 14.7], [4.92, 5.697, 12.942], [8.626, 3.662, 16.348], [1.156, 3.749, 14.527], [0.615, 1.977, 13.324], [2.144, 8.128, 16.239], [5.134, 1.796, 17.151]]}, "notes_on_the_results": {"known_limit": "Where our DFT code holds a lanthanide's 4f shell in the core, it uses pslibrary's PAW files with an added f projector. That projector was set by agreement with VASP, so a repeat in VASP isn't wholly independent. "}, "run_times": ["melt and quench of 2 cells with the learned potential PET-MAD, 64 runs (167 atoms): 3,200 to 5,192 s each on 4 vCPUs (AMD EPYC, Intel Xeon).", "r²SCAN relaxation in our DFT code, 128 runs (167 atoms): 168 to 844 s each on 16 vCPUs (AMD EPYC, Intel Xeon).", "HSE06 single point in our DFT code, 4 runs (167 atoms): 476 to 1,114 s each on 16 vCPUs (AMD EPYC, Intel Xeon)."]}